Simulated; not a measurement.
{"what": "Modifying a surface, as before an etch: N replaced by 3 F, on bare AlN(10-10)", "coverage": "1 exchange in the cell, which is 1.1 per nm², or 1/6 for each (1×1) cell of the unreconstructed face", "series": "The coverage changes, through 1, 2, 3, 4 and 6 in the cell.", "method": "Plane-wave PAW DFT in our DFT code, with a smooth cutoff centred on 570 eV, a Γ-centred 2×2 mesh, a dipole correction, and Gaussian smearing of 0.02 eV, extrapolated to zero. Slabs and gases were relaxed in r²SCAN+rVV10. RPBE, rev-vdW-DF2 and HSE06 are single points on the r²SCAN+rVV10 structures and lattice, and of those only rev-vdW-DF2 has dispersion. The cell keeps the untreated lattice, so a modified layer can be strained. Energies have no zero-point, thermal or spin–orbit terms, and none is a barrier. Each slab's energy had a search for lower electronic states, spin-polarised ones included (a lighter one in HSE06). Each gas is the lowest of a few shapes, in each functional's own lowest spin, which needn't be the measured ground state.", "starting_surface": "Al₄₈N₄₈, over 92.6 Å². The slab was cut from the bulk crystal, with 4 bilayers and a bare, relaxed back. The lowest 2 are held.", "search": "Basin hopping with short anneals, on the learned potentials PET-MAD-XS and PET-MAD-S (1.6), which have no spin, tried 5,292 structures, with the added atoms on the surface, in its bonds and beneath it. The lowest structures on like materials and with other added elements were also tried here, first on a learned potential. The surface's own atoms could move, but none was added or lost beyond the exchange, which fixes only the net composition. A structure didn't count if a molecule had come off, if two like added atoms had bonded, if one lay among the held atoms, or if it stood over 6 Å above the starting top. DFT calculated 6 of them and relaxed 2, with PET-MAD-S choosing the optimiser's steps. The lowest in this cell needn't be the real surface's form, nor one that it can reach.", "known_errors": "This surface's values haven't been checked against measurements. On elemental metals, r²SCAN+rVV10 overbound 14 measured adatoms by a mean 12% of their bonds (0.41 eV), and RPBE erred by 5%. Against nine measured enthalpies of reactions among main-group gases, the bare electronic energies were off by a mean 2% (0.16 eV) in r²SCAN+rVV10, 8% in RPBE, 5% in rev-vdW-DF2 and 2% in HSE06. Against four of tungsten's fluorides, which also lack spin–orbit coupling, r²SCAN+rVV10 overbound by a mean 7% (0.9 eV). Removal energies haven't been checked against measurements, and aren't etch rates. They can jump by several eV between coverages, with how well the hole heals. Of about 1,600 whose remaining atoms another calculation also reached, a fifth were over 10% lower with the rest in its lowest known form. RPBE's removal energies can be far below the others'. In one test each on Si, TiN and HfO₂, relaxing the slabs in RPBE at its own volume raised them by 1, 5 and 19% (up to 0.65 eV), which closed under a fifth of that difference. A second search, twice as hard and from another seed, ended over 0.05 eV a cell above or below the first in 3 of 78 plain overlayers, and in 33 of 76 rebuilt layers. Those 33 differed by a median 3% of the mean reaction energy (0.04 eV), and four by over 10%. On the same structures and one k-point, VASP differed from our DFT code by a mean 0.7% in both 173 reaction energies (0.01 eV) and 100 removal energies (0.03 eV).", "lowest_structure_in_r²SCAN+rVV10": "The added atoms lie on the surface, and break none of its back bonds. New bonds among the surface's own atoms: 1 Al–N.", "reaction_energies_eV (negative is downhill)": [{"reaction": "N(surface) + 3 HF(g) → 3 F(surface) + NH₃(g)", "mean_from_the_starting_surface": {"r²SCAN+rVV10": -7.07, "RPBE": -6.22, "rev-vdW-DF2": -6.53, "HSE06": -6.65}, "methods_on_its_sign": "they agree"}, {"reaction": "N(surface) + 3/2 F₂(g) → 3 F(surface) + 1/2 N₂(g)", "mean_from_the_starting_surface": {"r²SCAN+rVV10": -14.51, "RPBE": -13.51, "rev-vdW-DF2": -13.82, "HSE06": -14.26}, "methods_on_its_sign": "they agree"}], "taking_off_an_atom": {"about": "The energy to take one atom of the surface into the gas, alone or with ligands from within 5 Å. PET-MAD-S ranked up to 12 unlike atoms that have enough within that reach, mostly with only their own and the nearest others, and DFT relaxed what the easiest of those left behind. That had no further search, so each value is an upper bound on its reaction's energy in this cell. A lone atom was taken from a modified site. Bonds and moves are net changes, since a like atom can drop into the hole. Only these products were tried.", "from_this_surface": [{"leaves_as": "AlF₃(g)", "its_unpaired_electrons_in_r²SCAN+rVV10": 0, "energy_eV": {"r²SCAN+rVV10": 8.42, "RPBE": 6.69, "rev-vdW-DF2": 7.66, "HSE06": 7.82}, "methods_on_the_sign": "they agree", "bonds_cut": {"Al–N": 3, "Al–F": 3}, "its_ligands": "It had 1 of its 3 ligands, and took 2 from other atoms.", "atoms_tried": 4, "largest_move_of_the_rest_Å": 0.34}]}, "the_modified_layer": {"about": "All in r²SCAN+rVV10, as means over each group. For the surface's own atoms, two numbers are the values before and after the modification. Bonds are judged by distance. A back bond joins two of the starting surface's atoms, other than H and terminal groups, and counts as broken once it's 25% longer or another atom has gone into it. ICOHP (more negative for a stronger covalent bond, and not a bond energy) and the bond order ICOBI come from our DFT code's own, still provisional projection, and compare only between bonds of the same elements. Bader's charges are left out where their basins are in doubt. Löwdin's depend on the projection, and show only trends.", "added_atoms": [{"atoms": "2 F, bonded to 1 Al", "height_over_those_Å": 1.53, "Bader_charge_e": -0.89, "Löwdin_charge_e": -0.53, "F–Al": {"length_Å": 1.66, "ICOHP_eV": -7.7, "ICOBI": 0.64}}, {"atoms": "1 F, bonded to 2 Al", "height_over_those_Å": 0.65, "Bader_charge_e": -0.94, "Löwdin_charge_e": -0.43, "F–Al": {"length_Å": 1.8, "ICOHP_eV": -5.22, "ICOBI": 0.39}}], "lowest_and_highest_added_atom_over_the_starting_top_Å": [-0.18, 1.69], "mean_distance_to_the_nearest_like_added_atom_Å": {"F": 3.03}, "the_surface's_atoms": [{"atoms": "4 Al, bonded to 1 F of the added atoms", "rise_Å": 0.13, "Bader_charge_e": [2.47, 2.53], "change_of_Löwdin_charge_e": 0.11, "back_bonds_an_atom": {"before": 3.5, "kept": 2.8, "lost_in_the_exchange": 0.8, "new": {"N": 0.2}}, "kept_back_bonds": {"to": "N", "length_Å": [1.861, 1.879], "ICOHP_eV": [-5.81, -5.65], "ICOBI": [0.653, 0.617]}}], "broken_back_bonds_in_the_cell": 0}, "levels_eV": {"about": "The edges are the highest filled and lowest empty levels on the mesh, from the vacuum over the top face. The whole slab's are often states of its untreated back, so the upper half's take only levels with a third or more of their weight above about the starting slab's middle, and can jump by 1 eV or more as a level crosses that share. They are a thin slab's, which may be surface states, and aren't the bulk's ionisation energy or electron affinity.", "edges": {"r²SCAN+rVV10": {"before": {"whole_slab": [-5.83, -2.68], "upper_half": [-5.83, -2.68]}, "after": {"whole_slab": [-7.01, -3.78], "upper_half": [-7.01, -3.25]}}, "HSE06": {"before": {"whole_slab": [-6.3, -2.43], "upper_half": [-6.3, -2.43]}, "after": {"whole_slab": [-7.56, -3.61], "upper_half": [-7.56, -3.04]}}}, "rise_of_the_vacuum_level_over_the_held_atoms'_potential": {"r²SCAN+rVV10": 1.21, "RPBE": 1.19, "rev-vdW-DF2": 1.16, "HSE06": 1.28}}, "other_structures": {"others_that_r²SCAN+rVV10_relaxed_to_within_0.01_to_0.2_eV_a_cell": 0, "some_with_other_sites_or_bonds (which needn't be the next lowest)": [{"r²SCAN+rVV10_energy_above_this_one_eV_a_cell": 1.33, "added_atoms": "2 F bonded to 1 Al; 1 F bonded to 2 Al. Broken bonds of the surface's own: 4. New ones: 5."}]}, "structure": {"about": "Relaxed in r²SCAN+rVV10, in Cartesian Å, and without its 48 deepest atoms.", "cell": [[10.556, 0.0, 0.0], [-4.685, 8.773, 0.0], [0.0, 0.0, 28.0]], "added": ["F 0.71 8.55 12.55", "F 3.11 4.05 12.50", "F 4.30 1.83 10.67"], "others": ["Al 1.03 7.96 11.04", "Al 2.82 4.60 10.96", "N 1.69 0.23 10.85", "N 7.08 3.11 10.85", "N -0.70 4.55 10.85", "N 4.82 7.50 10.85", "N 1.94 6.25 10.77", "Al -2.17 7.45 10.69", "Al 0.15 3.02 10.69", "Al 7.92 1.56 10.69", "Al 5.62 5.94 10.69", "Al 8.21 4.36 10.11", "Al -4.66 8.76 10.11", "N -3.22 6.06 10.05", "N 9.65 1.66 10.05", "N 4.52 4.62 10.03", "N 1.86 3.20 10.03", "Al 5.49 3.01 10.02", "N -0.48 7.48 10.02", "Al 2.66 1.50 10.02", "N 6.95 0.17 10.02", "Al 0.33 5.75 9.97", "Al 3.25 7.31 9.97", "N 5.73 2.42 8.24", "N 3.02 0.97 8.24", "Al -0.76 8.07 8.23", "Al 6.62 0.73 8.23", "N 8.48 3.88 8.22", "N -4.41 8.27 8.22", "Al -3.52 6.60 8.20", "Al 9.37 2.21 8.20", "Al 4.29 5.13 8.19", "Al 1.57 3.68 8.19", "N 0.66 5.32 8.16", "N 3.42 6.80 8.16", "Al 6.84 3.66 7.34", "Al 1.37 0.73 7.34", "N 8.27 0.96 7.33", "N -1.87 6.82 7.33", "N 5.95 5.33 7.33", "N 0.47 2.41 7.33", "Al -0.99 5.12 7.33", "Al 4.51 8.06 7.33", "Al 4.10 2.20 7.33", "Al 1.76 6.59 7.33", "N 0.86 8.26 7.32", "N 3.21 3.87 7.31"]}, "run_times": ["r²SCAN+rVV10 relaxation of the starting surface in our DFT code, with other functionals' single points (96 atoms): 544 s on 16 vCPUs (Intel Xeon).", "r²SCAN+rVV10 relaxations of a gas in our DFT code, with other functionals' single points, 5 runs (2 to 4 atoms): 56 to 1,851 s each on 8 vCPUs (AMD EPYC).", "relaxations with the treatment undone, on the learned potential PET-MAD-S (1.6): 138 s on 16 vCPUs (AMD EPYC).", "HSE06 single points in our DFT code, from r²SCAN+rVV10's states, 2 runs (96 to 98 atoms): 525 to 667 s each on 32 vCPUs (AMD EPYC 9755, Intel Xeon).", "basin hopping on the learned potentials PET-MAD-XS and PET-MAD-S (1.6), 2 runs (98 atoms): 972 to 1,334 s each on 16 vCPUs (AMD EPYC).", "r²SCAN+rVV10 relaxations of a coverage's candidates in our DFT code, with other functionals' single points (98 atoms): 972 s on 16 vCPUs (Intel Xeon).", "relaxations with a learned potential, and not DFT, 2 runs (98 atoms): 1 s each on one shared H100.", "r²SCAN+rVV10 relaxations of the surfaces that products leave behind, in our DFT code, with other functionals' single points (94 atoms): 225 s on 16 vCPUs (AMD EPYC)."]}